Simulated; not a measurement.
{"formula": "BaPdGaSn", "space_group": "R3m", "property": "Mössbauer parameters", "of": {"nucleus": "119Sn"}, "method": {"name": "r²SCAN", "program": "dft", "known_error": "In our tests its isomer shifts missed 27 measured ones by 0.12 mm/s on average, and its splittings were typically a quarter off, and too large for tin(II)."}, "notes": ["The parameters are for atoms at rest. Velocities are for the γ ray of 23.87 keV. The splitting has the sign of eQVzz, for the excited level's tabulated quadrupole moment Q of −132 mb (Stone, IAEA, INDC(NDS)-0833, 2021).", "The isomer shift is against CaSnO₃ or SnO₂, from the density at the nucleus by a straight line that is fitted to the measured shifts of 27 sites. How well it ranks similar crystals hasn't been tested.", "Spin–orbit coupling is left out, which can move the gradients at and beside Sn. In our tests it moved some heavy elements' by next to nothing, and Bi's in Bi₂Se₃ by over half."], "structure": {"cell": {"a": 4.458, "c": 18.761}, "sites": [["Ba", "3a", 0, 0, 0], ["Pd", "3a", 0, 0, 0.188], ["Ga", "3a", 0, 0, 0.5448], ["Sn", "3a", 0, 0, 0.799]], "relaxed_in": "r²SCAN", "starting_structure": "a calculated one from the Alexandria database"}, "values": {"sites": {"Sn": {"isomer_shift_mm_per_s": 2.0, "quadrupole_splitting_mm_per_s": 0.28, "Vzz_1e21_V_per_m2": -3.33, "asymmetry": 0, "Vzz_axis": "along c"}}}, "ground_state": {"method": "r²SCAN", "program": "dft", "energy_above_hull_meV_per_atom": 76, "magnetic_order": "none"}, "notes_on_the_results": {"notes": ["By Löwdin's projections, Sn's valence shell holds 1.34 s and 2.66 p electrons, of which the p orbital along the axis of Vzz holds 0.93 electrons, and the two across it 0.87 each on average. These counts move charge from anions to cations, so they compare only between sites with like neighbours, and to about 0.03 electron. In our tests an imbalance of under 0.2 electron followed the gradient poorly. In a few test crystals an s electron was worth about +3.6 mm/s of shift, and a p electron −0.4."]}, "run_times": {"this_property": ["r²SCAN single point with electric field gradients (4 atoms, 10,584 k-points): 30 s on 16 vCPUs (AMD EPYC).", "r²SCAN single point with electric field gradients (4 atoms, 4,000 k-points): 34 s on 4 vCPUs (AMD EPYC).", "r²SCAN single point (4 atoms, 2,646 k-points): 32 s on 4 vCPUs (AMD EPYC).", "Together these used 12 vCPU-minutes."]}}